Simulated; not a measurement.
{"formula": "BaCu2O2", "space_group": "I4_1/amd", "property": "phonon spectrum", "method": {"name": "harmonic phonons by finite displacements in r²SCAN", "program": "The DFT code for the forces and phonopy 4.13 for the interpolation, with our own scripts for the force constants and sums", "known_error": "In our tests of r²SCAN on insulators without moments, the highest optical frequency at Γ, without any longitudinal shift, was typically 1.3% from the measured one (91 crystals) and the entropy at 298 K 1.2% (62), with nine in ten within about 6 and 4%, but one soft polar mode was 30% too low."}, "notes": ["The force constants are from frozen waves at 4 distinct wavevectors, on a superlattice that is at least 11 Å across.", "The LO–TO splitting is from Born charges and ε∞ found by perturbation theory with r²SCAN.", "The optical frequencies at Γ are without the shift of the longitudinal modes.", "The sums over the modes are given whether or not the crystal survives to each temperature, and leave out anharmonicity and thermal expansion.", "An instability between the calculated wavevectors could be missed, as could a weak one to a uniform strain.", "The Debye temperature is that of a Debye spectrum with the same mean frequency, and can lie far from the usual one, which rests on the sound waves.", "The dispersion's lines are in the reciprocal axes of the conventional cell, and run from Γ up to the wave that doubles the primitive cell. A point with * is interpolated, which is least sure for the lowest branches, and can make a real mode imaginary. At ζ = 0 the longitudinal modes have their shift for that direction.", "Wavevectors q are in the reciprocal axes of the conventional cell.", "The remaining notes are on the crystal's structure and ground state.", "r²SCAN puts Cu's and Ag's filled d levels too high, so such a compound's gap is typically 0.8 to 1.5 eV too narrow, and can close."], "structure": {"origin_choice": 2, "cell": {"a": 5.729, "c": 10.033}, "sites": [["Ba", "4a", 0, 0.75, 0.125], ["Cu", "8d", 0, 0, 0.5], ["O", "8e", 0, 0.25, 0.1372]], "relaxed_in": "r²SCAN", "starting_structure": "a measured one from the Crystallography Open Database"}, "values": {"has_imaginary_modes": false, "highest_frequency_cm-1": 638, "optical_frequencies_at_gamma_cm-1": [50, 50, 68, 90, 90, 105, 105, 105, 117, 117, 126, 132, 132, 134, 144, 199, 200, 257, 257, 484, 496, 549, 549, 568, 582, 612, 612], "highest_longitudinal_frequency_at_gamma_cm-1": 638, "frequencies_at_zone_boundary_cm-1": {"q = (0, 0, 1)": [41, 41, 57, 57, 64, 64, 68, 68, 110, 110, 121, 121, 121, 121, 131, 131, 139, 139, 197, 197, 257, 257, 492, 492, 545, 545, 593, 593, 613, 613], "q = (1/2, 0, 1/2)": [45, 46, 49, 57, 69, 76, 90, 91, 105, 110, 111, 114, 119, 120, 140, 141, 141, 198, 201, 212, 213, 294, 490, 521, 530, 548, 580, 604, 604, 613], "q = (1/2, 1/2, 0)": [65, 65, 75, 75, 76, 76, 90, 90, 102, 102, 109, 109, 121, 121, 140, 140, 153, 153, 236, 236, 263, 263, 511, 511, 536, 536, 593, 593, 608, 608]}, "dispersion_cm-1": {"(ζ, 0, 0)": {"ζ = 0": [0, 0, 0, 50, 56, 68, 90, 90, 105, 105, 114, 117, 126, 132, 132, 134, 143, 144, 199, 200, 257, 286, 484, 496, 549, 549, 568, 582, 612, 638], "ζ = 1/2*": [41, 46, 49, 63, 69, 79, 85, 93, 101, 108, 110, 116, 117, 119, 141, 142, 148, 192, 205, 212, 213, 295, 487, 520, 532, 548, 583, 596, 608, 614], "ζ = 1": [41, 41, 57, 57, 64, 64, 68, 68, 110, 110, 121, 121, 121, 121, 131, 131, 139, 139, 197, 197, 257, 257, 492, 492, 545, 545, 593, 593, 613, 613]}, "(ζ, ζ, 0)": {"ζ = 0": [0, 0, 0, 50, 56, 68, 90, 90, 105, 105, 114, 117, 126, 132, 132, 134, 143, 144, 199, 200, 257, 286, 484, 496, 549, 549, 568, 582, 612, 638], "ζ = 1/4*": [35, 48, 66, 71, 72, 74, 84, 87, 93, 108, 112, 113, 119, 129, 132, 136, 176, 183, 188, 201, 254, 284, 490, 510, 535, 551, 578, 585, 607, 630], "ζ = 1/2": [65, 65, 75, 75, 76, 76, 90, 90, 102, 102, 109, 109, 121, 121, 140, 140, 153, 153, 236, 236, 263, 263, 511, 511, 536, 536, 593, 593, 608, 608]}, "(0, 0, ζ)": {"ζ = 0": [0, 0, 0, 50, 50, 68, 90, 90, 105, 105, 117, 117, 118, 126, 132, 132, 134, 144, 199, 232, 257, 257, 484, 496, 549, 549, 582, 612, 612, 620], "ζ = 1/2*": [28, 28, 51, 51, 51, 74, 79, 79, 109, 109, 112, 119, 119, 122, 131, 131, 136, 143, 196, 219, 257, 257, 482, 503, 547, 547, 571, 613, 613, 618], "ζ = 1": [41, 41, 57, 57, 64, 64, 68, 68, 110, 110, 121, 121, 121, 121, 131, 131, 139, 139, 197, 197, 257, 257, 492, 492, 545, 545, 593, 593, 613, 613]}}, "density_of_states": {"bin_width_cm-1": 40, "percent_of_modes": [1, 18, 23, 14, 7, 5, 4, 2, 0, 0, 0, 0, 6, 7, 6, 7]}, "mean_frequency_cm-1": 241, "mean_frequency_by_element_cm-1": {"Ba": 92, "Cu": 160, "O": 397}, "debye_temperature_of_the_mean_frequency_K": 463, "widest_gap_cm-1": 185, "branch_groups": [{"branches": 22, "range_cm-1": [0, 296], "kinetic_energy_percent": {"Cu": 49, "Ba": 27, "O": 24}}, {"branches": 4, "range_cm-1": [481, 555], "kinetic_energy_percent": {"O": 97}}, {"branches": 4, "range_cm-1": [568, 638], "kinetic_energy_percent": {"O": 74, "Cu": 26}}], "zero_point_energy_meV_per_atom": 44.9, "vibrational_free_energy_meV_per_atom": {"50 K": 44, "100 K": 40, "200 K": 20, "298 K": -8, "600 K": -136, "1000 K": -362}, "vibrational_entropy_J_per_K_mol_atoms": {"50 K": 4.7, "100 K": 12.5, "200 K": 23.9, "298 K": 32.0, "600 K": 47.9, "1000 K": 60.3}, "isochoric_heat_capacity_J_per_K_mol_atoms": {"50 K": 8.2, "100 K": 14.0, "200 K": 18.9, "298 K": 21.4, "600 K": 23.9, "1000 K": 24.5}, "isochoric_specific_heat_at_298_K_J_per_g_K": 0.36, "mean_on_site_force_constant_N_per_m": {"Ba": 81, "Cu": 180, "O": 183}, "rms_displacement_along_one_axis_at_298_K_Å": {"Ba": 0.105, "Cu": 0.124, "O": 0.121}, "rms_displacement_along_one_axis_at_0_K_Å": {"Ba": 0.04, "Cu": 0.051, "O": 0.064}, "rms_displacement_by_axis_at_298_K_Å": {"Ba": {"c": 0.096, "perpendicular to c": 0.109}, "Cu": {"c": 0.139, "perpendicular to c": 0.116}, "O": {"c": 0.106, "perpendicular to c": 0.127}}}, "ground_state": {"method": "r²SCAN", "program": "dft", "energy_above_hull_meV_per_atom": 0, "magnetic_order": "none"}, "notes_on_the_results": {"notes": ["The zone's boundary is listed only where a wave doubles the cell. The softest mode there has 61% of its kinetic energy on Cu, 28% on Ba and 11% on O, and moves the atoms mostly perpendicular to c. Cu moves furthest."]}, "run_times": {"this_property": ["r²SCAN single point, 9 runs (10 atoms, 128 k-points): 14 to 34 s each on 4 vCPUs (AMD EPYC), summing to 4.5 min.", "r²SCAN single point, 18 runs (20 atoms, 64 k-points): 16 to 21 s each on 16 vCPUs (AMD EPYC), summing to 5.5 min.", "r²SCAN DFPT permittivity and Born charges with their ground state (10 atoms, 5×5×5 k-mesh, further k-points of its own for the field's response): 15 s on 16 vCPUs (AMD EPYC).", "phonopy, phonon spectrum and thermal properties from given force constants (10 atoms): 3 s on 4 vCPUs (AMD EPYC).", "phonopy, phonon density of states from given force constants (10 atoms): 2 s on 4 vCPUs (AMD EPYC).", "phonopy, phonon dispersion from given force constants (10 atoms): 2 s on 4 vCPUs (AMD EPYC).", "Together these used 1.9 vCPU-hours."]}}